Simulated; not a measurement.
{"material": "arsenene on ZrNI", "family": "stacked monolayers of unlike semiconductors", "design": {"first": "ZrNI", "second": "arsenene"}, "what": "The band offsets of one monolayer on another. The barrier for an electron is the second sheet's conduction edge less the first's, and for a hole the first's valence edge less the second's. Where a sheet's two faces are of different elements, the one named last faces the other sheet. A polar sheet's free structure may be given either way up. No sheet's stability was tested. Structures are Cartesian, in Å.", "method": "Each free sheet is relaxed in r²SCAN+rVV10 within its structure type, after a rough relaxation in PBEsol. Its band edges against the vacuum are HSE06's, with r²SCAN's shift by spin–orbit coupling. A slightly strained common cell, relaxed in r²SCAN+rVV10, adds the dipole that joining makes. It stands for a twisted or incommensurate stack, on which the spacing and binding depend. The sheets' mixing of states and screening of each other are left out, as are excitons, and an alloy is one ordered cell. All is in VASP, without spin polarisation.", "check_against_measurements": {"summary": "No barrier for electrons was scored against a measurement in this family. Five between dichalcogenides of Mo, W or Pt were missed by 0.07 eV on average (Baranowski 2017, Li 2021, Catanzaro 2023, Zhao 2024, Zhang 2025). The one that was found for another sheet, from MoS₂ into BN, is converted from two measurements for holes that disagree (Xing 2020, Huberich 2026), and the calculation is 1.3 eV under their mean. The barrier for holes failed its check, mostly through doubtful measurements that it missed by up to 2.8 eV, as from WSe₂ into SnS₂ (Zribi 2019). It was 0.4 to 0.5 eV too small into BN from three dichalcogenides (Ulstrup 2019, Sushko 2020, Magorrian 2022), and 0.4 too large from MoSe₂ into PbI₂ (Xiao 2020). From WS₂ into GaS it is 0.97 eV, against 0.58 for stoichiometric GaS and 0.92 for a sulphur-poor film (Lu 2021). The least change below is a guess from those misses. No binding energy was checked.", "properties": {"barrier for electrons": {"bar": "unchecked", "least_change_taken_as_resolved": "0.6 eV"}}, "failed": {"barrier for holes": "an error in a change of 1.12 eV, against a bar of 0.35 and 1.07 for predicting no change, mostly through three doubtful measurements among nine"}}, "caution": "Some of these results are doubtful; see the notes after them.", "first": {"name": "ZrNI", "formula": "ZrNI", "structure_type": "like β-ZrNCl", "edges_against_the_facing_vacuum_eV": {"r2SCAN": {"valence": -5.432, "conduction": -4.397}, "HSE06": {"valence": -5.728, "conduction": -4.191}, "HSE06_with_spin_orbit_shift": {"valence": -5.343, "conduction": -4.175}}, "edges_in_this_cell's_zone": ["Γ", "K"], "gap_eV": 1.168, "least_direct_gap_eV": 2.398, "vacuum_rise_from_far_to_facing_side_eV": -0.0, "before_relaxing": {"symbols": ["I", "Zr", "N", "N", "Zr", "I"], "cell": [[3.62, 0.0, 0.0], [-1.81, 3.135012, 0.0], [0.0, 0.0, 21.206068]], "positions": [[1.81, 1.045004, 7.0], [0.0, 0.0, 9.303034], [-0.0, 2.090008, 9.753034], [0.0, 0.0, 11.453034], [-0.0, 2.090008, 11.903034], [1.81, 1.045004, 14.206068]]}, "relaxed": {"symbols": ["I", "Zr", "N", "N", "Zr", "I"], "cell": [[3.727446, 0.0, 0.0], [-1.863723, 3.228063, 0.0], [0.0, 0.0, 20.955264]], "positions": [[1.863723, 1.076021, 7.0], [0.0, -0.0, 9.203664], [0.0, 2.152042, 9.609057], [0.0, -0.0, 11.346207], [0.0, 2.152042, 11.7516], [1.863723, 1.076021, 13.955264]]}}, "second": {"name": "arsenene", "formula": "As", "structure_type": "a buckled honeycomb", "edges_against_the_facing_vacuum_eV": {"r2SCAN": {"valence": -5.662, "conduction": -3.724}, "HSE06": {"valence": -5.839, "conduction": -3.596}, "HSE06_with_spin_orbit_shift": {"valence": -5.713, "conduction": -3.596}}, "edges_in_this_cell's_zone": ["Γ", "0.68 Å⁻¹ from Γ"], "gap_eV": 2.117, "least_direct_gap_eV": 2.726, "vacuum_rise_from_far_to_facing_side_eV": 0.0, "before_relaxing": {"symbols": ["As", "As"], "cell": [[3.5224, 0.0, 0.0], [-1.7612, 3.050488, 0.0], [0.0, 0.0, 15.236379]], "positions": [[0.0, 0.0, 7.0], [0.0, 2.033659, 8.236379]]}, "relaxed": {"symbols": ["As", "As"], "cell": [[3.564019, 0.0, 0.0], [-1.78201, 3.086531, 0.0], [0.0, 0.0, 15.377451]], "positions": [[0.0, 0.0, 7.0], [0.0, 2.057687, 8.377451]]}}, "alignment": "type I, with both carriers lowest in ZrNI", "barriers_from_first_into_second_eV": {"electron": 0.697, "hole": 0.252}, "stack": {"principal_strains": [[-0.0024, -0.0024], [0.0024, 0.0024]], "spacing_A": 3.76, "rigid_binding_meV_per_A2": 12.78, "rise_of_second_sheet_by_the_dipole_eV": 0.118, "before_relaxing": {"symbols": ["I", "Zr", "N", "N", "Zr", "I", "I", "Zr", "N", "N", "Zr", "I", "I", "Zr", "N", "N", "Zr", "I", "I", "Zr", "N", "N", "Zr", "I", "I", "Zr", "N", "N", "Zr", "I", "I", "Zr", "N", "N", "Zr", "I", "I", "Zr", "N", "N", "Zr", "I", "I", "Zr", "N", "N", "Zr", "I", "I", "Zr", "N", "N", "Zr", "I", "I", "Zr", "N", "N", "Zr", "I", "I", "Zr", "N", "N", "Zr", "I", "I", "Zr", "N", "N", "Zr", "I", "As", "As", "As", "As", "As", "As", "As", "As", "As", "As", "As", "As", "As", "As", "As", "As", "As", "As", "As", "As", "As", "As", "As", "As", "As", "As"], "cell": [[12.881289, 0.0, 0.0], [6.440645, 11.155525, 0.0], [0.0, 0.0, 25.860715]], "positions": [[4.293763, 3.718508, 7.0], [3.220322, 5.577762, 9.203664], [5.367204, 5.577762, 9.609057], [3.220322, 5.577762, 11.346207], [5.367204, 5.577762, 11.7516], [4.293763, 3.718508, 13.955264], [7.514086, 5.577762, 7.0], [6.440645, 7.437016, 9.203664], [8.587526, 7.437016, 9.609057], [6.440645, 7.437016, 11.346207], [8.587526, 7.437016, 11.7516], [7.514086, 5.577762, 13.955264], [10.734408, 7.437016, 7.0], [9.660967, 9.296271, 9.203664], [11.807849, 9.296271, 9.609057], [9.660967, 9.296271, 11.346207], [11.807849, 9.296271, 11.7516], [10.734408, 7.437016, 13.955264], [7.514086, 9.296271, 7.0], [0.0, 0.0, 9.203664], [2.146882, 0.0, 9.609057], [0.0, 0.0, 11.346207], [2.146882, 0.0, 11.7516], [7.514086, 9.296271, 13.955264], [4.293763, -0.0, 7.0], [3.220322, 1.859254, 9.203664], [5.367204, 1.859254, 9.609057], [3.220322, 1.859254, 11.346207], [5.367204, 1.859254, 11.7516], [4.293763, -0.0, 13.955264], [7.514085, 1.859254, 7.0], [6.440645, 3.718508, 9.203664], [8.587526, 3.718508, 9.609057], [6.440645, 3.718508, 11.346207], [8.587526, 3.718508, 11.7516], [7.514085, 1.859254, 13.955264], [10.734408, 3.718508, 7.0], [9.660967, 5.577762, 9.203664], [11.807849, 5.577762, 9.609057], [9.660967, 5.577762, 11.346207], [11.807849, 5.577762, 11.7516], [10.734408, 3.718508, 13.955264], [13.95473, 5.577762, 7.0], [12.881289, 7.437016, 9.203664], [15.028171, 7.437016, 9.609057], [12.881289, 7.437016, 11.346207], [15.028171, 7.437016, 11.7516], [13.95473, 5.577762, 13.955264], [4.293763, 7.437016, 7.0], [16.101612, 9.296271, 9.203664], [5.367204, 9.296271, 9.609057], [16.101612, 9.296271, 11.346207], [5.367204, 9.296271, 11.7516], [4.293763, 7.437016, 13.955264], [13.95473, 9.296271, 7.0], [6.440645, 0.0, 9.203664], [8.587526, 0.0, 9.609057], [6.440645, 0.0, 11.346207], [8.587526, 0.0, 11.7516], [13.95473, 9.296271, 13.955264], [10.734408, -0.0, 7.0], [9.660967, 1.859254, 9.203664], [11.807849, 1.859254, 9.609057], [9.660967, 1.859254, 11.346207], [11.807849, 1.859254, 11.7516], [10.734408, -0.0, 13.955264], [1.073441, 1.859254, 7.0], [12.881289, 3.718508, 9.203664], [2.146882, 3.718508, 9.609057], [12.881289, 3.718508, 11.346207], [2.146882, 3.718508, 11.7516], [1.073441, 1.859254, 13.955264], [16.163895, 10.467407, 18.860715], [14.677592, 9.037212, 17.483264], [15.173026, 7.034938, 18.860715], [13.686724, 5.604743, 17.483264], [14.182158, 3.602469, 18.860715], [12.695855, 2.172274, 17.483264], [12.695855, 9.60929, 18.860715], [11.209553, 8.179095, 17.483264], [11.704987, 6.176821, 18.860715], [10.218684, 4.746626, 17.483264], [10.714118, 2.744352, 18.860715], [9.227816, 1.314157, 17.483264], [9.227816, 8.751173, 18.860715], [7.741513, 7.320978, 17.483264], [8.236947, 5.318704, 18.860715], [6.750645, 3.888509, 17.483264], [7.246079, 1.886235, 18.860715], [5.759776, 0.45604, 17.483264], [5.759776, 7.893056, 18.860715], [4.273474, 6.462861, 17.483264], [4.768908, 4.460586, 18.860715], [3.282605, 3.030391, 17.483264], [3.778039, 1.028117, 18.860715], [8.732382, 10.753447, 17.483264], [0.31, 0.17, 18.860715], [18.145632, 9.89533, 17.483264]]}, "relaxed": {"symbols": ["I", "Zr", "N", "N", "Zr", "I", "I", "Zr", "N", "N", "Zr", "I", "I", "Zr", "N", "N", "Zr", "I", "I", "Zr", "N", "N", "Zr", "I", "I", "Zr", "N", "N", "Zr", "I", "I", "Zr", "N", "N", "Zr", "I", "I", "Zr", "N", "N", "Zr", "I", "I", "Zr", "N", "N", "Zr", "I", "I", "Zr", "N", "N", "Zr", "I", "I", "Zr", "N", "N", "Zr", "I", "I", "Zr", "N", "N", "Zr", "I", "I", "Zr", "N", "N", "Zr", "I", "As", "As", "As", "As", "As", "As", "As", "As", "As", "As", "As", "As", "As", "As", "As", "As", "As", "As", "As", "As", "As", "As", "As", "As", "As", "As"], "cell": [[12.881289, 0.0, 0.0], [6.440645, 11.155525, 0.0], [0.0, 0.0, 26.105406]], "positions": [[4.293655, 3.718709, 7.000017], [16.102215, 5.577749, 9.204957], [5.368065, 5.577712, 9.611886], [16.102613, 5.577776, 11.350258], [5.367734, 5.577604, 11.757647], [4.297443, 3.721961, 13.964914], [7.514342, 5.577773, 7.000012], [6.440723, 7.437094, 9.20469], [8.587303, 7.437585, 9.612034], [6.441069, 7.436714, 11.351948], [8.587512, 7.436917, 11.758101], [7.51549, 5.577224, 13.968201], [10.734366, 7.436869, 7.000036], [9.660805, 9.296327, 9.204716], [11.807568, 9.295675, 9.611738], [9.660832, 9.296355, 11.352042], [11.807817, 9.296018, 11.757211], [10.732002, 7.432734, 13.960608], [7.514015, 9.296468, 7.000024], [5.9e-05, 3e-06, 9.205652], [2.147681, 8.4e-05, 9.612212], [-0.000147, 4.2e-05, 11.351341], [2.147538, 0.000158, 11.758723], [7.513483, 9.296295, 13.96883], [4.294015, 3.6e-05, 7.000018], [3.220459, 1.85915, 9.20465], [5.36689, 1.860024, 9.612059], [3.221023, 1.859577, 11.351768], [5.36729, 1.859783, 11.75801], [4.291197, -0.000217, 13.967181], [7.514007, 1.859081, 7.0], [6.44074, 3.718493, 9.204519], [8.587181, 3.7178, 9.61206], [6.441182, 3.718398, 11.351374], [8.587311, 3.718026, 11.757932], [7.512467, 1.859409, 13.969309], [10.73432, 3.718739, 7.000026], [9.660445, 5.577582, 9.205078], [11.808655, 5.57776, 9.611774], [9.660574, 5.576826, 11.350408], [11.808216, 5.577594, 11.756561], [10.736759, 3.713592, 13.96397], [13.954943, 5.577794, 7.000049], [12.881179, 7.437117, 9.204472], [15.027802, 7.437608, 9.611853], [12.880932, 7.437231, 11.351175], [15.027917, 7.437323, 11.756362], [13.957077, 5.57758, 13.954214], [4.293666, 7.436803, 7.000038], [16.101728, 9.296537, 9.204595], [18.248099, 9.295546, 9.612094], [16.10134, 9.296955, 11.351552], [18.248052, 9.295829, 11.758425], [4.294171, 7.442307, 13.961685], [13.954682, 9.296439, 7.000039], [6.440512, 0.000531, 9.205044], [8.58819, -1.6e-05, 9.61192], [6.440341, 0.001002, 11.350373], [8.587552, 0.000176, 11.757667], [13.949366, 9.297708, 13.959266], [10.734636, -1.3e-05, 7.000022], [9.660941, 1.859277, 9.204555], [11.807388, 1.859892, 9.611998], [9.660264, 1.859163, 11.351472], [11.8074, 1.859691, 11.758095], [10.733183, 0.000906, 13.967454], [1.073323, 1.859106, 7.000027], [12.881296, 3.718281, 9.204536], [2.146529, 3.71797, 9.611737], [12.881166, 3.717913, 11.351393], [2.146954, 3.718458, 11.757009], [1.077264, 1.85835, 13.965356], [16.165911, 10.468314, 19.101489], [14.681767, 9.036084, 17.728973], [15.174229, 7.034944, 19.105406], [13.684941, 5.604618, 17.73374], [14.180697, 3.600729, 19.103603], [12.691852, 2.173758, 17.72381], [12.697837, 9.611989, 19.102845], [11.213283, 8.182651, 17.728108], [11.703114, 6.177917, 19.105014], [10.216271, 4.750136, 17.724794], [10.711731, 2.745622, 19.100005], [9.227773, 1.314286, 17.721016], [9.227112, 8.75227, 19.0994], [7.742155, 7.320729, 17.721025], [8.234827, 5.318474, 19.09994], [6.749109, 3.886973, 17.720739], [7.247049, 1.886473, 19.09979], [5.763311, 0.45702, 17.721772], [5.760794, 7.892354, 19.099494], [4.27292, 6.457885, 17.727793], [4.767331, 4.457049, 19.102009], [3.279503, 3.028226, 17.724261], [3.778637, 1.026562, 19.099713], [8.733186, 10.754693, 17.719807], [0.31061, 0.169915, 19.09875], [18.146279, 9.893913, 17.721466]]}}, "notes_on_the_results": {"warnings": ["One barrier is too near zero for this method to settle the type of alignment."]}, "run_times": ["r²SCAN+rVV10 relaxation of a free sheet in VASP, on 9×9 k-points, 2 runs (2 to 6 atoms): 162 to 434 s each on 16 vCPUs (AMD EPYC).", "r²SCAN and HSE06 bands of a free sheet in VASP, on 12×12 k-points (6 atoms): 520 s on 16 vCPUs (AMD EPYC).", "r²SCAN bands of a free sheet with spin–orbit coupling in VASP, on 24×24 k-points (6 atoms): 272 s on 16 vCPUs (Intel Xeon).", "r²SCAN and HSE06 bands of a free sheet in VASP, on 18×18 k-points (2 atoms): 73 s on 16 vCPUs (AMD EPYC).", "r²SCAN bands of a free sheet with spin–orbit coupling in VASP, on 36×36 k-points (2 atoms): 79 s on 16 vCPUs (AMD EPYC).", "r²SCAN+rVV10 search for the stack's spacing in VASP, on 2×2 k-points (98 atoms): 2,960 s on 60 vCPUs (Intel Xeon).", "r²SCAN+rVV10 relaxation of the stack in VASP, on 2×2 k-points (98 atoms): 2,195 s on 60 vCPUs (Intel Xeon).", "r²SCAN+rVV10 energy and dipole of the stack in VASP, on 2×2 k-points (98 atoms): 558 s on 60 vCPUs (AMD EPYC).", "r²SCAN+rVV10 energy and dipole of the stack's lower sheet in VASP, on 2×2 k-points (72 atoms): 700 s on 60 vCPUs (Intel Xeon).", "r²SCAN+rVV10 energy and dipole of the stack's upper sheet in VASP, on 2×2 k-points (26 atoms): 186 s on 60 vCPUs (Intel Xeon)."]}